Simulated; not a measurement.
{"series": "Responses to fields and strains: HfO2 with n Co on cation sites and n anion vacancies, in a cell of 32 formula units, stress-free", "what_changes": "the number n", "about": "These values are gathered from the members' own records, and the series may have further members that aren't given here. A pair of members is compared in the methods that have both. The methods disagree on it if two put it in opposite orders, each by more than any stated margin, and it's otherwise too close to tell if one is within that margin. Signs are counted likewise. A percentage is null where the mean size is within the margin. Agreement between methods doesn't show that they're right.", "quantities": [{"quantity": "the polar phase's mean static permittivity", "methods_and_checks": ["DFT, for one domain at 0 K, from structures that the learned potential PET-MAD proposed. Each functional has its own relaxations. Against measurements, the static permittivity of stress-free cells in r²SCAN+rVV10 had errors of −31 to +145% (8 values) in HfO2 and its alloys and −11 to +27% (6 values) in ZrO2 and its alloys."], "members": [{"member": "n = 0 (Hf32O64)", "r²SCAN+rVV10": 20.9, "r²SCAN": 21.6, "PBEsol": 22.3, "LDA": 21.1, "HSE06": 20.8}, {"member": "n = 1 (Hf31CoO63)", "note": "Its own record lists a doubt. In LDA the polar phase's gap is under 0.6 eV, where a functional's error in the gap can weigh heavily on the responses.", "r²SCAN+rVV10": 20.8, "r²SCAN": 21.5, "PBEsol": 22.2, "LDA": 21.1, "HSE06": 20.6}, {"member": "n = 2 (Hf30Co2O62)", "r²SCAN+rVV10": 20.7, "r²SCAN": 21.3, "PBEsol": 22.1, "HSE06": 20.5}, {"member": "n = 3 (Hf29Co3O61)", "r²SCAN+rVV10": 21.7, "r²SCAN": 22.0, "HSE06": 21.5}], "agreement": {"margin": 0.2, "all methods": {"on_each_member's_sign": {"agree": 4, "disagree": 0}, "on_each_pair's_order": {"agree": 3, "disagree": 0, "too_close_to_tell": 3}}, "r²SCAN against r²SCAN+rVV10": {"on_each_member's_sign": {"agree": 4, "disagree": 0}, "on_each_pair's_order": {"agree": 3, "disagree": 0, "too_close_to_tell": 3}, "mean_difference": 0.575, "mean_absolute_difference_as_percent_of_the_mean_size": 2.7, "mean_absolute_difference_in_changes_between_members_as_percent_of_their_mean_size": 41.9}, "HSE06 against r²SCAN+rVV10": {"on_each_member's_sign": {"agree": 4, "disagree": 0}, "on_each_pair's_order": {"agree": 3, "disagree": 0, "too_close_to_tell": 3}, "mean_difference": -0.175, "mean_absolute_difference_as_percent_of_the_mean_size": 0.8, "mean_absolute_difference_in_changes_between_members_as_percent_of_their_mean_size": 9.7}, "PBEsol against r²SCAN+rVV10": {"on_each_member's_sign": {"agree": 3, "disagree": 0}, "on_each_pair's_order": {"agree": 0, "disagree": 0, "too_close_to_tell": 3}, "mean_difference": 1.4, "mean_absolute_difference_as_percent_of_the_mean_size": 6.7, "mean_absolute_difference_in_changes_between_members_as_percent_of_their_mean_size": null}, "LDA against r²SCAN+rVV10": {"on_each_member's_sign": {"agree": 2, "disagree": 0}, "on_each_pair's_order": {"agree": 0, "disagree": 0, "too_close_to_tell": 1}, "mean_difference": 0.25, "mean_absolute_difference_as_percent_of_the_mean_size": 1.2, "mean_absolute_difference_in_changes_between_members_as_percent_of_their_mean_size": null}}}, {"quantity": "the polar phase's e33, in C/m²", "methods_and_checks": ["DFT, for one domain at 0 K, from structures that the learned potential PET-MAD proposed. Each functional has its own relaxations. Signs are for an axis along the polarisation, as counted from the fluorite structure. This quantity wasn't checked against measurements in HfO2 or ZrO2."], "members": [{"member": "n = 0 (Hf32O64)", "r²SCAN+rVV10": -1.4, "r²SCAN": -1.27, "PBEsol": -1.34, "LDA": -1.47, "HSE06": -1.3}, {"member": "n = 1 (Hf31CoO63)", "note": "Its own record lists a doubt. In LDA the polar phase's gap is under 0.6 eV, where a functional's error in the gap can weigh heavily on the responses.", "r²SCAN+rVV10": -1.28, "r²SCAN": -1.18, "PBEsol": -1.28, "LDA": -1.42, "HSE06": -1.19}, {"member": "n = 2 (Hf30Co2O62)", "r²SCAN": -1.07, "PBEsol": -1.17, "HSE06": -1.08}, {"member": "n = 3 (Hf29Co3O61)", "r²SCAN": -0.88, "HSE06": -0.8}]}, {"quantity": "the polar phase's d33 with its plane clamped, in pm/V", "methods_and_checks": ["DFT, for one domain at 0 K, from structures that the learned potential PET-MAD proposed. Each functional has its own relaxations. Signs are for an axis along the polarisation, as counted from the fluorite structure. This quantity wasn't checked against measurements in HfO2 or ZrO2."], "members": [{"member": "n = 0 (Hf32O64)", "r²SCAN+rVV10": -3.42, "r²SCAN": -3.1, "PBEsol": -3.42, "LDA": -3.64, "HSE06": -3.11}, {"member": "n = 1 (Hf31CoO63)", "note": "Its own record lists a doubt. In LDA the polar phase's gap is under 0.6 eV, where a functional's error in the gap can weigh heavily on the responses.", "r²SCAN+rVV10": -3.21, "PBEsol": -3.39, "LDA": -3.62, "HSE06": -2.97}, {"member": "n = 2 (Hf30Co2O62)", "r²SCAN": -2.73, "PBEsol": -3.17, "HSE06": -2.74}, {"member": "n = 3 (Hf29Co3O61)", "r²SCAN": -2.21, "HSE06": -1.94}]}, {"quantity": "the tetragonal phase's mean static permittivity", "methods_and_checks": ["DFT, for one domain at 0 K, from structures that the learned potential PET-MAD proposed. Each functional has its own relaxations. Against measurements, the static permittivity of stress-free cells in r²SCAN+rVV10 had errors of −31 to +145% (8 values) in HfO2 and its alloys and −11 to +27% (6 values) in ZrO2 and its alloys."], "members": [{"member": "n = 0 (Hf32O64)", "r²SCAN+rVV10": 79.6, "r²SCAN": 122.1, "PBEsol": 85.4, "LDA": 56.2, "HSE06": 81.3}, {"member": "n = 1 (Hf31CoO63)", "note": "In PBEsol the tetragonal cell has distorted with the cell's own period, and only 77% of the Hf and Zr that could have eight bonds keep them. That can halve its permittivity. The other methods are in a less distorted form. In r²SCAN+rVV10 the tetragonal cell would deform if it were wholly free, so its permittivity is only that of a held cell. The other methods weren't tested for that. The tetragonal phase's ions don't respond linearly to fields of ±1 MV/cm in r²SCAN+rVV10, so its linear values may hold only for much smaller ones.", "LDA": 57.2}, {"member": "n = 2 (Hf30Co2O62)", "note": "In every method the tetragonal cell has distorted with the cell's own period, and only 53 to 76% of the Hf and Zr that could have eight bonds keep them. That can halve its permittivity. In LDA the tetragonal phase's gap is under 0.6 eV, where a functional's error in the gap can weigh heavily on the responses.", "r²SCAN+rVV10": 31.9, "r²SCAN": 34.7, "PBEsol": 35.6, "LDA": 49.9, "HSE06": 32.2}, {"member": "n = 3 (Hf29Co3O61)", "note": "In every method the tetragonal cell has distorted with the cell's own period, and only 39 to 44% of the Hf and Zr that could have eight bonds keep them. That can halve its permittivity. In PBEsol the tetragonal phase's gap is under 0.6 eV, where a functional's error in the gap can weigh heavily on the responses.", "r²SCAN+rVV10": 24.0, "r²SCAN": 24.7, "PBEsol": 25.4, "HSE06": 23.5}]}, {"quantity": "the monoclinic phase's mean static permittivity", "methods_and_checks": ["DFT, for one domain at 0 K, from structures that the learned potential PET-MAD proposed. Each functional has its own relaxations. Against measurements, the static permittivity of stress-free cells in r²SCAN+rVV10 had errors of −31 to +145% (8 values) in HfO2 and its alloys and −11 to +27% (6 values) in ZrO2 and its alloys."], "members": [{"member": "n = 0 (Hf32O64)", "r²SCAN+rVV10": 17.3, "r²SCAN": 17.6, "PBEsol": 18.2, "LDA": 17.5, "HSE06": 17.0}, {"member": "n = 1 (Hf31CoO63)", "note": "Its own record lists a doubt. In LDA the monoclinic phase's gap is under 0.6 eV, where a functional's error in the gap can weigh heavily on the responses.", "r²SCAN+rVV10": 17.0, "r²SCAN": 17.4, "PBEsol": 18.0, "LDA": 17.3, "HSE06": 16.7}, {"member": "n = 2 (Hf30Co2O62)", "note": "Its own record lists a doubt. In LDA the monoclinic phase's gap is under 0.6 eV, where a functional's error in the gap can weigh heavily on the responses.", "r²SCAN+rVV10": 16.8, "r²SCAN": 17.2, "PBEsol": 17.9, "LDA": 17.1, "HSE06": 16.5}, {"member": "n = 3 (Hf29Co3O61)", "note": "Its own record lists a doubt. In LDA the monoclinic phase's gap is under 0.6 eV, where a functional's error in the gap can weigh heavily on the responses.", "r²SCAN+rVV10": 16.4, "r²SCAN": 16.7, "PBEsol": 17.4, "LDA": 16.8, "HSE06": 16.1}], "agreement": {"margin": 0.2, "all methods": {"on_each_member's_sign": {"agree": 4, "disagree": 0}, "on_each_pair's_order": {"agree": 4, "disagree": 0, "too_close_to_tell": 2}}, "r²SCAN against r²SCAN+rVV10": {"on_each_member's_sign": {"agree": 4, "disagree": 0}, "on_each_pair's_order": {"agree": 4, "disagree": 0, "too_close_to_tell": 2}, "mean_difference": 0.35, "mean_absolute_difference_as_percent_of_the_mean_size": 2.1, "mean_absolute_difference_in_changes_between_members_as_percent_of_their_mean_size": 13.8}, "PBEsol against r²SCAN+rVV10": {"on_each_member's_sign": {"agree": 4, "disagree": 0}, "on_each_pair's_order": {"agree": 4, "disagree": 0, "too_close_to_tell": 2}, "mean_difference": 1.0, "mean_absolute_difference_as_percent_of_the_mean_size": 5.9, "mean_absolute_difference_in_changes_between_members_as_percent_of_their_mean_size": 20.7}, "LDA against r²SCAN+rVV10": {"on_each_member's_sign": {"agree": 4, "disagree": 0}, "on_each_pair's_order": {"agree": 4, "disagree": 0, "too_close_to_tell": 2}, "mean_difference": 0.3, "mean_absolute_difference_as_percent_of_the_mean_size": 1.8, "mean_absolute_difference_in_changes_between_members_as_percent_of_their_mean_size": 20.7}, "HSE06 against r²SCAN+rVV10": {"on_each_member's_sign": {"agree": 4, "disagree": 0}, "on_each_pair's_order": {"agree": 5, "disagree": 0, "too_close_to_tell": 1}, "mean_difference": -0.3, "mean_absolute_difference_as_percent_of_the_mean_size": 1.8, "mean_absolute_difference_in_changes_between_members_as_percent_of_their_mean_size": 0.0}}}]}